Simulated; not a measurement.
{"formula": "PdF2", "space_group": "Pbca", "property": "Bader charges", "method": {"name": "r²SCAN, with Bader's analysis of the density", "program": "our DFT code", "known_error": "In our tests on over 100 crystals, our DFT code's and VASP's mean charges of an element differed by 0.01 e in the median, and by about 0.3 e at most, in perchlorates, where our DFT code's match a calculation with all the electrons."}, "notes": ["A Bader charge is not an oxidation state: in a salt it's usually smaller, and in an alloy it also counts how the atoms share the space.", "Our own script averages the atoms' charges, and gives any maximum of the density on a bond between two like atoms of a non-metal or metalloid to those atoms."], "caution": "The crystal's structure or ground state is in some doubt; see the notes after the results.", "structure": {"cell": {"a": 4.445, "b": 5.364, "c": 7.014}, "sites": [["Pd", "4a", 0, 0, 0], ["F", "8c", 0.1643, 0.1917, 0.3829]], "relaxed_in": "r²SCAN", "starting_structure": "a calculated one from the Open Quantum Materials Database"}, "values": {"mean_charges_e": {"Pd": 1.19, "F": -0.59}, "mean_basin_volumes_Å3": {"Pd": 16.9, "F": 12.5}}, "ground_state": {"method": "r²SCAN", "program": "our DFT code", "energy_above_hull_meV_per_atom": 54, "magnetic_order": "none"}, "notes_on_the_results": {"notes": ["The remaining notes are on the crystal's structure and ground state.", "The crystal's relaxation moved far from the starting structure.", "The crystal lies 54 meV per atom above another structure of this formula, a measured one (COD 1008246) in space group Pa-3.", "Another structure of this formula, a measured one (COD 2310524) in space group P4_2/mnm, lies 52 meV per atom below the crystal.", "In our tests on compounds of Rh, Ir, Pd, Pt or Au with oxygen or a halogen, so narrow a gap in r²SCAN was typically 45 to 65% narrower than HSE06's, which may itself be too wide."]}, "run_times": {"this_property": ["Our DFT code, r²SCAN single point with Bader charges (12 atoms, 240 k-points): 18 s on 4 vCPUs (AMD EPYC)."]}}